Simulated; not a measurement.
{"formula": "Sc3BC3", "space_group": "Cmcm", "property": "optical response and colour of a metal", "method": {"name": "r²SCAN", "program": "dft", "known_error": "In our tests on 21 metals, its reflectance near 633 nm missed the measured one by 4 percentage points in the median, but by 19 to 28 in copper, TiN and AuAl₂, and in an earlier test by 38 in VN."}, "notes": ["The spectrum is that of independent particles, without local fields or spin–orbit coupling. The free electrons' damping isn't calculated, but taken as 0.1 eV. The transitions between bands are smeared by 0.1 eV, and their lifetimes, which would smooth peaks and dips, are left out.", "A reflectance is a flat surface's at normal incidence, and the colour is that of its mirror reflection in daylight. They and ε are means over polarisations. The film is free-standing and has that mean ε, and the sunlight is AM1.5G. The sphere is far smaller than the wavelength, and a value for a range is a mean over photon energy. The dip is the lowest clear local minimum from 390 to 750 nm, and its place is only rough.", "The lowest plasmon is taken as the first energy at which ε₁ rises through zero with an ε₂ under 2, or under 5 if that zero is sharp. The strongest peak of energy loss can lie far higher. Over 8 eV ε₁ often grazes zero, so the plasmon can be many eV wide, and another zero could have counted. Its energy hasn't been tested against measurement."], "structure": {"cell": {"a": 4.735, "b": 4.746, "c": 15.333}, "sites": [["Sc", "4c", 0, 0.0649, 0.25], ["Sc", "8f", 0, 0.4398, 0.6086], ["B", "4a", 0, 0, 0], ["C", "4c", 0, 0.5673, 0.25], ["C", "8f", 0, 0.0673, 0.0921]], "relaxed_in": "r²SCAN", "starting_structure": "a calculated one from the Open Quantum Materials Database"}, "values": {"unscreened_plasma_energy_of_free_electrons_eV": 1.98, "least_unscreened_plasma_energy_over_polarisations_eV": 1.93, "polarisation_of_plasmon_and_onset": "none, as they are those of the mean ε", "lowest_plasmon_eV": 12.7, "interband_onset_eV": null, "reflectance_percent": {"450 nm": 31, "550 nm": 32, "633 nm": 36, "650 nm": 37}, "permittivity_at_633_nm": {"ε1": 5.8, "ε2": 10}, "dip_in_reflectance": {"wavelength_nm": 450, "reflectance_percent": 31}, "interband_ε2": {"0.5 eV": 8.2, "0.75 eV": 4.4, "1 eV": 5.3, "1.25 eV": 6.8, "1.5 eV": 15, "2 eV": 9.8, "3 eV": 7.7, "5 eV": 8.5}, "colour_CIELAB": {"L*": 64, "a*": 3, "b*": 2, "C*": 4}, "sunlight_absorbed_by_an_opaque_piece_percent": 64, "daylight_through_a_10_nm_film_percent": 44, "width_of_hyperbolic_range_eV": 0.0, "absorption_of_a_small_sphere_in_water_um2_per_um3": {"400 to 700 nm": 12, "700 to 1350 nm": 4.6}, "mean_interband_ε2_from_800_to_2500_nm": 7.0}, "ground_state": {"method": "r²SCAN", "program": "dft", "energy_above_hull_meV_per_atom": 0, "magnetic_order": "none"}, "notes_on_the_results": {"notes": ["The free electrons' plasma energy is 1.98 eV (2.0 along a, 2.0 along b and 1.9 along c). The mean ε₁ first rises through zero at 0.57 eV, but with an ε₂ of 8.1 that is too damped to count as a plasmon. The lowest zero that is sharp, or has little loss, is the plasmon at 12.70 eV.", "Up to 8 eV, the mean ε₂ of the transitions between bands has local peaks of 16 at 1.6 eV and 9.6 at 3.4 eV. It is already over 1 at 0.3 eV, the lowest energy that is looked at, so no onset is given. A clear window, in which it stays under 1 just above the plasmon, is looked for only where the plasmon lies under 5 eV.", "At 633 nm, by axis, ε is 5.5 + 7.8i along a, 6.5 + 8.9i along b and 5.4 + 14i along c. Depending on the polarisation, it reflects 32% along a, 34% along b and 42% along c, a contrast of 11 points by the unrounded values.", "The absorption of a small sphere of it in water has no strong, clear peak between 0.5 and 5 eV, but rises to 49 μm² per μm³ by 5 eV. The sphere's plasmon needs ε₁ near −3.5 and a small ε₂.", "From 6.38 eV to 8 eV, the highest that is looked at, ε₁ is negative for one polarisation and positive for another, and that is the widest of several such stretches. But to count as hyperbolic it has to be larger in size than ε₂ in both, and no such range is 0.05 eV wide. Within that stretch it comes nearest at 6.80 eV, where ε is −1.0 + 6.4i along a, −1.0 + 6.3i along b and 1.2 + 5.9i along c."]}, "run_times": {"this_property": ["r²SCAN single point with independent-particle optics (14 atoms, 324 k-points, 162-point k-mesh for the optics, 136 bands, k·p interpolation between the k-points): 1.8 min on 4 vCPUs (AMD EPYC)."]}}